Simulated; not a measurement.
{"formula": "CaCuAuGa2", "space_group": "I-4m2", "property": "plasma frequency and Fermi velocity", "method": {"name": "r²SCAN", "program": "The DFT code and BoltzTraP2 26.3.1", "known_error": "In our tests on 28 metals, its plasma frequencies missed the measured ones by 13% in the median and were mostly too high, most of all in the magnets Fe and FeSn, at 1.7 and 2.6 times the measured."}, "notes": ["BoltzTraP2 interpolated the bands from 525 irreducible k-points. The sums over the Fermi surface are at 300 K, without spin–orbit coupling. The plasma frequency is Drude's, unscreened. All electrons are taken to have one mean free path λ, which isn't calculated. Correlations that make electrons heavier are left out."], "structure": {"cell": {"a": 4.284, "c": 10.34}, "sites": [["Ca", "2a", 0, 0, 0], ["Cu", "2c", 0, 0.5, 0.25], ["Au", "2d", 0, 0.5, 0.75], ["Ga", "4e", 0, 0, 0.3786]], "relaxed_in": "r²SCAN", "starting_structure": "a calculated one from the Alexandria database"}, "values": {"plasma_frequency_eV": 6.46, "rms_fermi_velocity_1e5_m_per_s": 8.52, "resistivity_times_mean_free_path_1e-16_ohm_m2": 10.4, "lowest_plasma_frequency_eV": 6.36, "highest_plasma_frequency_eV": 6.65, "resistivity_times_mean_free_path_along_best_axis_1e-16_ohm_m2": 10.1, "resistivity_times_mean_free_path_along_worst_axis_1e-16_ohm_m2": 11.0}, "ground_state": {"method": "r²SCAN", "program": "dft", "energy_above_hull_meV_per_atom": 77, "magnetic_order": "none"}, "notes_on_the_results": {"notes": ["The plasma frequency is 6.36 eV in the ab plane and 6.65 along c, with a root mean square of 6.46. On their own k-mesh, these sums have 0.42 states per eV and atom at the Fermi level.", "The resistivity times λ is 10.1 × 10⁻¹⁶ Ω m² in the ab plane and 11.0 along c, with a harmonic mean of 10.4."]}, "run_times": {"this_property": ["r²SCAN single point with band energies, 4 runs (5 atoms, 512 k-points): from 19 s (bands at 89 k-points) to 35 s (bands at 320 k-points) on 4 vCPUs, summing to 1.8 min.", "r²SCAN single point with band energies (5 atoms, 512 k-points, bands at 525 k-points): 13 s on 16 vCPUs (AMD EPYC).", "BoltzTraP2, band interpolation and Boltzmann transport, 3 runs (5 atoms, 4 bands): from 12 s (89 irreducible k-points) to 14 s (525 irreducible k-points) on 4 vCPUs (AMD EPYC), summing to 40 s.", "Together these used 13 vCPU-minutes."]}}